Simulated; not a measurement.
{"material": "Cmcm VB(010) on P2₁/c Pt₅Se₄(001)", "family": "joints between two conductors", "design": {"substrate": "Pt5Se4", "film": "VB", "fit": 1}, "method": "One abrupt interface between two stoichiometric slabs in vacuum, at 0 K, with the film strained to the substrate. Indices are on the axes of each space group's standard setting. Each crystal was relaxed beforehand in r²SCAN+rVV10 in VASP. The learned potential PET-MAD ranked its faces and endings, and with D3 chose the arrangement, and but for magnetic metals and some other magnets set the film's thinning and inner displacements and each slab's far face, which DFT holds as they are. r²SCAN+rVV10 in our DFT code (PAW, 480 eV, dipole correction) relaxed up to 6 Å on each side of the interface, and the same atoms of each slab alone, for up to three pairs of endings. The values are those of the pair with the highest work of separation less the cost of its two cuts, which is the potential's less what the bare slabs gain in DFT.", "check_against_measurements": {"summary": "The works were compared with published values for 30 pairs. The 6 pairs of solid elements, whose values rest on estimated surface energies, were 0.27 J/m² off (root mean square), but the 24 of a metal on a carbide, nitride or boride, mostly measured as liquid drops and then raised by 28% (the median by which the solid metals' calculated surface energies exceed their liquids' measured surface tensions), were 1.3 J/m² too high on average, and their differences hardly beat predicting none (1.15 against 1.26 J/m²). The work functions of 41 faces, nearly all of elements, were 0.31 eV off, and 0.11 eV too low on average. Works between other compounds, and the distance, are unchecked. About a fifth of the library was added after this comparison: most of its magnets, ordered alloys and semimetals, every crystal of over 24 atoms, and those with Pr, Nd or a noble gas.", "properties": {"work of separation": {"bar": "missed, with an error in a change of 1.18 J/m², against a bar of 0.45 and 1.44 for predicting no change", "least_change_taken_as_resolved": "1.45 J/m²"}, "contact potential": {"bar": "missed, with an error in a change of 0.41 eV, against a bar of 0.30 and 0.82 for predicting no change", "least_change_taken_as_resolved": "0.45 eV"}}}, "warnings": ["Nothing tests how far the two crystals would react in time, or whether this interface could be grown. Other faces, endings or oxygen contents can give very different values."], "substrate": {"formula": "Pt5Se4", "space_group": "P2_1/c", "lattice_lengths_A": [6.603, 4.636, 11.174], "face": "(001)", "cells_in_the_ending": 1, "outer_planes_before_relaxing": "Pt, Se₂ at 0.3 Å, Pt₃ at 1.9 Å", "on_the_relaxed_bare_face": "each element's outermost atom lies at a depth of 0.0 Å for Pt and 0.0 Å for Se", "bare_work_function_eV": 5.36}, "film": {"formula": "VB", "space_group": "Cmcm", "lattice_lengths_A": [3.031, 7.999, 2.955], "face": "(010)", "cells_in_the_ending": 1, "outer_planes_before_relaxing": "V, B at 0.7 Å, B at 1.7 Å, V at 2.4 Å", "on_the_relaxed_bare_face": "each element's outermost atom lies at a depth of 0.0 Å for V and 0.6 Å for B", "note": "The lattice lengths are the unstrained crystal's, and the bare levels the strained film's.", "bare_work_function_eV": 3.81}, "fit": "10 cells of VB(010) on 3 of Pt₅Se₄(001), with [102] along [100], in 91.8 Å² and 201 atoms; the film is strained by +3.4% and −0.8% in the plane and −0.3% along its normal", "values": {"work_of_separation_J_per_m2": 2.92, "shortest_distance_across_A": 2.32, "contact_potential_eV": -1.55}, "standard_errors": {}, "definitions": {"work_of_separation_J_per_m2": "The energy to part the interface into two relaxed slabs, with the film still strained.", "shortest_distance_across_A": "The shortest distance between an atom of the substrate and one of the film.", "contact_potential_eV": "The film's work function less the substrate's, on the bare faces that join."}, "search": ["the learned potential PET-MAD, with D3's dispersion, relaxed 32 placings of 2 pairs of endings, and has a work of separation of 3.22 J/m² for this one", "Pt₅Se₄ ends, before relaxing and in one cell of its face, in Pt, Se₂ at 0.3 Å, Pt₃ at 1.9 Å", "VB ends, before relaxing and in one cell of its face, in V, B at 0.7 Å, B at 1.7 Å, V at 2.4 Å"], "other_endings": ["in the same DFT with VB ending in B, V at 0.7 Å, V at 2.3 Å, B at 3.0 Å, which ranks 1.41 J/m² behind: contact potential +0.02 eV and work of separation 1.87 J/m², with a bare work function of 5.38 eV for VB and B–Se nearest across (its joined cell's furthest atom, of Se, moved 0.32 Å)"], "bonding": "shortest distance across 2.32 Å (B–Pt, the film's atom first); contacts within 1.17 times their covalent radii and 0.7 Å of both atoms' shortest: B–Pt 1.1 per nm² at 2.32 Å, V–Pt 6.5 per nm² at 2.35–2.81 Å, V–Se 10.9 per nm² at 2.40–2.87 Å", "structure": {"cell_A": [[0.0, 6.603, 0.0], [-13.909, 0.0, 0.0], [0.0, 0.0, 40.32]], "symbols": "Pt Se Se Pt Pt Pt Se Se Pt Pt Se Se Pt Pt Pt Se Se Pt Pt Se Se Pt Pt Pt Se Se Pt Pt Se Se Pt Pt Pt Se Se Pt Pt Se Se Pt Pt Pt Se Se Pt Pt Se Se Pt Pt Pt Se Se Pt Pt Se Se Pt Pt Pt Se Se Pt Pt Se Se Pt Pt Pt Se Se Pt Pt Se Se Pt Pt Pt Se Se Pt V B B V V B B V V B B V V B B V V B B V V B B V V B B V V B B V V B B V V B B V V B B V V B B V V B B V V B B V V B B V V B B V V B B V V B B V V B B V V B B V V B B V V B B V V B B V V B B V V B B V V B B V V B B V V B B V V B B V V B B V", "substrate_atoms": 81, "positions_from_the_learned_potential_A": [[-8.51, 4.37, 6.87], [-7.11, 6.33, 6.88], [-5.28, 2.39, 6.97], [-5.47, 5.49, 8.56], [-6.91, 3.25, 8.59], [-8.5, 1.09, 8.52], [-8.66, 4.18, 10.11], [-6.81, 0.22, 10.11], [-5.39, 2.18, 10.43], [-7.71, 5.49, 12.12], [-9.1, 0.87, 12.43], [-6.33, 3.5, 12.49], [-6.18, 6.58, 13.99], [-9.27, 4.4, 14.01], [-7.73, 2.21, 14.04], [-7.58, 5.29, 15.53], [-4.81, 1.32, 15.6], [-6.2, 3.31, 15.91], [-8.53, 6.6, 17.55], [-7.07, 1.92, 17.91], [-5.22, 4.6, 17.93], [-5.37, 1.1, 19.49], [-6.96, 5.52, 19.38], [-8.4, 3.31, 19.42], [-8.55, 6.34, 21.08], [-6.79, 2.6, 21.22], [-5.27, 4.63, 21.17], [-3.87, 4.37, 6.87], [-2.48, 6.33, 6.88], [-0.64, 2.39, 6.97], [-0.83, 5.49, 8.56], [-2.27, 3.25, 8.59], [-3.86, 1.09, 8.52], [-4.02, 4.18, 10.11], [-2.17, 0.22, 10.11], [-0.75, 2.18, 10.43], [-3.07, 5.49, 12.12], [-4.46, 0.87, 12.43], [-1.69, 3.5, 12.49], [-1.54, 6.58, 13.99], [-4.64, 4.4, 14.01], [-3.1, 2.21, 14.04], [-2.94, 5.29, 15.53], [-0.18, 1.32, 15.6], [-1.56, 3.31, 15.91], [-3.86, 6.58, 17.58], [-2.48, 1.96, 17.86], [-0.6, 4.61, 17.99], [-0.75, 1.12, 19.41], [-2.25, 5.56, 19.5], [-3.78, 3.36, 19.45], [-3.85, 6.53, 21.09], [-2.07, 2.52, 21.03], [-0.71, 4.51, 21.58], [-13.15, 4.37, 6.87], [-11.75, 6.33, 6.88], [-9.91, 2.39, 6.97], [-10.1, 5.49, 8.56], [-11.54, 3.25, 8.59], [-13.14, 1.09, 8.52], [-13.3, 4.18, 10.11], [-11.44, 0.22, 10.11], [-10.03, 2.18, 10.43], [-12.35, 5.49, 12.12], [-13.73, 0.87, 12.43], [-10.97, 3.5, 12.49], [-10.81, 6.58, 13.99], [0.0, 4.4, 14.01], [-12.37, 2.21, 14.04], [-12.22, 5.29, 15.53], [-9.45, 1.32, 15.6], [-10.84, 3.31, 15.91], [-13.14, 6.6, 17.55], [-11.74, 1.96, 17.95], [-9.89, 4.6, 17.94], [-10.01, 1.1, 19.5], [-11.6, 5.52, 19.43], [-13.14, 3.34, 19.56], [-13.26, 6.48, 20.96], [-11.5, 2.48, 21.2], [-10.04, 4.33, 21.17], [-13.22, 5.19, 33.45], [-11.13, 4.53, 32.9], [-11.83, 5.85, 31.89], [-9.74, 5.19, 31.23], [-11.83, 5.85, 29.58], [-12.53, 3.87, 28.92], [-13.22, 5.19, 27.92], [-11.13, 4.53, 27.26], [-13.23, 5.19, 25.58], [-11.13, 4.53, 24.94], [-11.81, 5.85, 23.98], [-9.71, 5.24, 23.36], [-6.27, 5.19, 33.45], [-4.18, 4.53, 32.9], [-4.88, 5.85, 31.89], [-2.79, 5.19, 31.23], [-4.88, 5.85, 29.58], [-5.57, 3.87, 28.92], [-6.27, 5.19, 27.92], [-4.18, 4.53, 27.26], [-6.27, 5.19, 25.61], [-4.18, 4.53, 24.94], [-4.9, 5.85, 24.0], [-2.88, 5.2, 23.23], [-3.48, 6.51, 33.45], [-1.4, 5.85, 32.9], [-2.09, 0.57, 31.89], [-0.01, 6.51, 31.23], [-2.09, 0.57, 29.58], [-2.79, 5.19, 28.92], [-3.48, 6.51, 27.92], [-1.4, 5.85, 27.25], [-3.49, 6.51, 25.6], [-1.41, 5.83, 24.89], [-2.1, 0.55, 23.96], [-13.88, 6.52, 23.31], [-0.7, 1.23, 33.45], [-12.53, 0.57, 32.9], [-13.22, 1.89, 31.89], [-11.13, 1.23, 31.23], [-13.22, 1.89, 29.58], [-0.01, 6.51, 28.92], [-0.7, 1.23, 27.92], [-12.53, 0.57, 27.26], [-0.7, 1.23, 25.6], [-12.52, 0.57, 24.95], [-13.22, 1.89, 23.97], [-11.17, 1.24, 23.32], [-10.44, 6.51, 33.45], [-8.35, 5.85, 32.9], [-9.05, 0.57, 31.89], [-6.96, 6.51, 31.23], [-9.05, 0.57, 29.58], [-9.74, 5.19, 28.92], [-10.44, 6.51, 27.92], [-8.35, 5.86, 27.27], [-10.43, 6.52, 25.62], [-8.33, 5.88, 24.96], [-9.04, 0.61, 23.99], [-7.03, 6.52, 23.23], [-7.66, 1.23, 33.45], [-5.57, 0.57, 32.9], [-6.27, 1.89, 31.89], [-4.18, 1.23, 31.23], [-6.27, 1.89, 29.58], [-6.96, 6.51, 28.92], [-7.66, 1.23, 27.92], [-5.57, 0.57, 27.26], [-7.66, 1.23, 25.62], [-5.58, 0.56, 24.92], [-6.27, 1.86, 24.0], [-4.13, 1.22, 23.27], [-4.88, 2.55, 33.45], [-2.79, 1.89, 32.9], [-3.48, 3.21, 31.89], [-1.4, 2.55, 31.23], [-3.49, 3.21, 29.58], [-4.18, 1.23, 28.92], [-4.88, 2.55, 27.92], [-2.79, 1.89, 27.26], [-4.88, 2.54, 25.62], [-2.8, 1.88, 24.94], [-3.51, 3.21, 23.99], [-1.44, 2.52, 23.33], [-2.09, 3.87, 33.45], [-0.01, 3.21, 32.9], [-0.7, 4.53, 31.89], [-12.53, 3.87, 31.23], [-0.7, 4.53, 29.58], [-1.4, 2.55, 28.92], [-2.09, 3.87, 27.92], [-0.01, 3.21, 27.25], [-2.09, 3.87, 25.58], [-13.9, 3.22, 24.9], [-0.7, 4.53, 23.88], [-12.43, 3.85, 23.23], [-11.83, 2.55, 33.45], [-9.74, 1.89, 32.9], [-10.44, 3.21, 31.89], [-8.35, 2.55, 31.23], [-10.44, 3.21, 29.58], [-11.14, 1.23, 28.92], [-11.83, 2.55, 27.92], [-9.74, 1.89, 27.27], [-11.83, 2.56, 25.61], [-9.73, 1.91, 24.94], [-10.41, 3.22, 24.02], [-8.3, 2.57, 23.26], [-9.05, 3.87, 33.45], [-6.96, 3.21, 32.9], [-7.66, 4.53, 31.89], [-5.57, 3.87, 31.23], [-7.66, 4.53, 29.58], [-8.35, 2.55, 28.92], [-9.05, 3.87, 27.92], [-6.96, 3.21, 27.27], [-9.05, 3.88, 25.62], [-6.98, 3.2, 24.96], [-7.66, 4.54, 23.99], [-5.6, 3.83, 23.37]], "relaxed_positions_A": [[-8.51, 4.37, 6.87], [-7.11, 6.33, 6.88], [-5.28, 2.39, 6.97], [-5.47, 5.49, 8.56], [-6.91, 3.25, 8.59], [-8.5, 1.09, 8.52], [-8.66, 4.18, 10.11], [-6.81, 0.22, 10.11], [-5.39, 2.18, 10.43], [-7.71, 5.49, 12.12], [-9.1, 0.87, 12.43], [-6.33, 3.5, 12.49], [-6.18, 6.58, 13.99], [-9.27, 4.4, 14.01], [-7.73, 2.21, 14.04], [-7.58, 5.29, 15.53], [-4.81, 1.32, 15.6], [-6.2, 3.31, 15.91], [-8.53, 6.61, 17.55], [-7.09, 1.94, 17.9], [-5.22, 4.6, 17.92], [-5.39, 1.09, 19.47], [-6.96, 5.51, 19.39], [-8.45, 3.31, 19.43], [-8.54, 6.33, 21.03], [-6.85, 2.58, 21.17], [-5.31, 4.56, 21.18], [-3.87, 4.37, 6.87], [-2.48, 6.33, 6.88], [-0.64, 2.39, 6.97], [-0.83, 5.49, 8.56], [-2.27, 3.25, 8.59], [-3.86, 1.09, 8.52], [-4.02, 4.18, 10.11], [-2.17, 0.22, 10.11], [-0.75, 2.18, 10.43], [-3.07, 5.49, 12.12], [-4.46, 0.87, 12.43], [-1.69, 3.5, 12.49], [-1.54, 6.58, 13.99], [-4.64, 4.4, 14.01], [-3.1, 2.21, 14.04], [-2.94, 5.29, 15.53], [-0.18, 1.32, 15.6], [-1.56, 3.31, 15.91], [-3.86, 6.59, 17.6], [-2.49, 1.99, 17.86], [-0.62, 4.62, 17.98], [-0.77, 1.12, 19.41], [-2.25, 5.53, 19.52], [-3.79, 3.34, 19.46], [-3.9, 6.49, 21.08], [-2.07, 2.48, 21.05], [-0.71, 4.49, 21.61], [-13.15, 4.37, 6.87], [-11.75, 6.33, 6.88], [-9.91, 2.39, 6.97], [-10.1, 5.49, 8.56], [-11.54, 3.25, 8.59], [-13.14, 1.09, 8.52], [-13.3, 4.18, 10.11], [-11.44, 0.22, 10.11], [-10.03, 2.18, 10.43], [-12.35, 5.49, 12.12], [-13.73, 0.87, 12.43], [-10.97, 3.5, 12.49], [-10.81, 6.58, 13.99], [0.0, 4.4, 14.01], [-12.37, 2.21, 14.04], [-12.22, 5.29, 15.53], [-9.45, 1.32, 15.6], [-10.84, 3.31, 15.91], [-13.16, 6.61, 17.57], [-11.75, 1.98, 17.96], [-9.92, 4.63, 17.93], [-10.03, 1.09, 19.5], [-11.61, 5.54, 19.45], [-13.16, 3.36, 19.56], [-13.29, 6.48, 20.96], [-11.51, 2.5, 21.22], [-10.04, 4.36, 21.19], [-13.22, 5.19, 33.49], [-11.13, 4.53, 32.95], [-11.83, 5.85, 31.94], [-9.74, 5.19, 31.27], [-11.83, 5.85, 29.63], [-12.52, 3.87, 28.97], [-13.22, 5.19, 27.96], [-11.13, 4.53, 27.3], [-13.22, 5.2, 25.62], [-11.13, 4.54, 24.99], [-11.81, 5.85, 24.01], [-9.73, 5.21, 23.38], [-6.26, 5.19, 33.49], [-4.18, 4.53, 32.95], [-4.87, 5.85, 31.94], [-2.78, 5.19, 31.27], [-4.87, 5.85, 29.63], [-5.57, 3.87, 28.97], [-6.26, 5.19, 27.96], [-4.17, 4.53, 27.3], [-6.27, 5.19, 25.64], [-4.17, 4.52, 24.99], [-4.89, 5.84, 24.04], [-2.86, 5.2, 23.27], [-3.48, 6.51, 33.49], [-1.39, 5.85, 32.95], [-2.09, 0.57, 31.94], [-0.0, 6.51, 31.27], [-2.09, 0.57, 29.63], [-2.78, 5.19, 28.97], [-3.48, 6.51, 27.96], [-1.39, 5.85, 27.29], [-3.48, 6.5, 25.65], [-1.41, 5.83, 24.94], [-2.08, 0.54, 24.0], [-13.89, 6.53, 23.34], [-0.7, 1.23, 33.49], [-12.52, 0.56, 32.95], [-13.22, 1.89, 31.94], [-11.13, 1.23, 31.27], [-13.22, 1.89, 29.63], [-0.0, 6.51, 28.97], [-0.7, 1.23, 27.96], [-12.52, 0.57, 27.3], [-0.7, 1.22, 25.64], [-12.51, 0.58, 24.99], [-13.22, 1.89, 24.01], [-11.16, 1.23, 23.34], [-10.44, 6.51, 33.49], [-8.35, 5.85, 32.95], [-9.04, 0.57, 31.94], [-6.96, 6.51, 31.27], [-9.04, 0.57, 29.63], [-9.74, 5.19, 28.97], [-10.44, 6.51, 27.96], [-8.35, 5.85, 27.3], [-10.43, 6.52, 25.66], [-8.34, 5.87, 24.98], [-9.05, 0.6, 24.01], [-7.01, 6.5, 23.23], [-7.65, 1.23, 33.49], [-5.57, 0.56, 32.95], [-6.26, 1.89, 31.94], [-4.18, 1.23, 31.27], [-6.26, 1.89, 29.63], [-6.96, 6.51, 28.97], [-7.65, 1.23, 27.96], [-5.57, 0.57, 27.3], [-7.65, 1.23, 25.64], [-5.56, 0.56, 24.95], [-6.26, 1.87, 24.02], [-4.11, 1.2, 23.29], [-4.87, 2.55, 33.49], [-2.78, 1.88, 32.95], [-3.48, 3.21, 31.94], [-1.39, 2.55, 31.27], [-3.48, 3.21, 29.63], [-4.18, 1.23, 28.97], [-4.87, 2.55, 27.96], [-2.78, 1.89, 27.3], [-4.88, 2.54, 25.65], [-2.8, 1.87, 24.98], [-3.49, 3.2, 24.02], [-1.42, 2.5, 23.36], [-2.09, 3.87, 33.49], [-0.0, 3.21, 32.95], [-0.7, 4.53, 31.94], [-12.52, 3.87, 31.27], [-0.7, 4.53, 29.63], [-1.39, 2.55, 28.97], [-2.09, 3.87, 27.96], [-0.0, 3.21, 27.29], [-2.08, 3.86, 25.62], [-13.9, 3.22, 24.94], [-0.7, 4.52, 23.93], [-12.44, 3.86, 23.26], [-11.83, 2.55, 33.49], [-9.74, 1.88, 32.95], [-10.43, 3.21, 31.94], [-8.35, 2.55, 31.27], [-10.44, 3.21, 29.63], [-11.13, 1.23, 28.97], [-11.83, 2.55, 27.96], [-9.74, 1.89, 27.3], [-11.83, 2.55, 25.65], [-9.74, 1.9, 24.97], [-10.41, 3.22, 24.05], [-8.32, 2.58, 23.26], [-9.04, 3.87, 33.49], [-6.96, 3.21, 32.95], [-7.65, 4.53, 31.94], [-5.57, 3.87, 31.27], [-7.65, 4.53, 29.63], [-8.35, 2.55, 28.97], [-9.04, 3.87, 27.96], [-6.96, 3.21, 27.3], [-9.04, 3.88, 25.65], [-6.98, 3.2, 24.99], [-7.65, 4.54, 24.02], [-5.58, 3.86, 23.41]], "largest_force_eV_per_A": 0.05}, "run_times": ["structure search with the learned potential PET-MAD and D3 (201 atoms): 281 s on 16 vCPUs (Intel Xeon).", "r²SCAN+rVV10 relaxation of a slab in our DFT code, 5 runs (81 to 201 atoms): 118 to 1,190 s each on 16 vCPUs (AMD EPYC).", "r²SCAN+rVV10 single point of a slab in our DFT code, 5 runs (81 to 201 atoms): 45 to 571 s each on 16 vCPUs (AMD EPYC, Intel Xeon)."]}